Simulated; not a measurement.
{"material": "amorphous Si₂N₂O", "defect": "electrons trapped by the film itself, singly and as a closed-shell pair", "method": "These results are calculated by density functional theory, in the hybrid HSE06 unless a key names another functional. The film is modelled by 6 periodic cells, with no surface, which were chosen from 32 for a low energy, a wide gap and few dangling bonds. First the learned potential PET-MAD-S 1.6 quenched 1 from the melt at about 60 K/ps, with springs to keep hot anions from pairing; learned NEP potentials quenched 5 from the melt at about 4 K/ps and a chosen density, with springs against gas molecules, and the learned PET-MAD-S 1.6 annealed those. r²SCAN then aged each by keeping whichever of over 100 local disturbances lowered it, and r²SCAN+rVV10 relaxed it to zero stress. Plain r²SCAN then relaxed its atoms once more. Each site is one cell, with the deepest trap that was found in it at each charge. A pair can lie elsewhere than a single carrier, or switch several bonds, so U needn't be one trap's. Our plane-wave PAW DFT code relaxed each charge at fixed volume and spin, first in r²SCAN (500 eV) from distorted starts and from the neighbouring charges' structures, and then in HSE06 (450 eV) from the best of those, at the k-point (¼, ¼, ¼), with Γ too for the band edges. Spin–orbit coupling and zero-point motion are left out. Charged cells have Kumagai and Oba's correction, and vertical levels that of Gake et al., both in our own code, with the film's dielectric constants from perturbation theory in r²SCAN, at Γ in one to three of its cells.", "known_error": "In our tests, mostly on vacancies, H and main-group guests in oxides and nitrides, a site's thermodynamic level in HSE06 moved by 0.05 eV in VASP at the same structures (root mean square), by 0.2 in a cell four times as large, and by 0.2 with 60% more starts, which moved a mean of six sites by 0.1. Most hardly moved, and a few by 1 eV or more. Those starts moved HSE06's vertical levels by 0.4 eV, and formation energies in both HSE06 and r²SCAN by 0.2, apart from two sites in Si₃N₄. Where we compared them, HSE06's gaps of such cells lay from about 1.5 eV under measured ones (SiO₂ and AlN) to about 1 over (Nb₂O₅), so whether a level near an edge is in a real film's gap isn't settled.", "check_against_measurements": "We found no measured level of an identified defect in an amorphous nitride. In HSE06, eleven vertical levels in amorphous oxides were 0.9 eV from measured absorption, photoemission and detrapping energies (root mean square), which misses our bar of 0.6, though an absorption also has the attraction that these leave out. The error in a change was 1.2 eV, against 2.1 for predicting none. HSE06's thermodynamic levels in two silicate glasses failed against redox potentials in melts: under 80% of pairs were in order, and changes were worse than predicting none. A melt compensates each charge and these cells don't, and the errors follow the defect's charge, by about 1 eV for each unit.", "definitions": "A level is the Fermi level at which two relaxed charges are equal in energy, whatever barrier lies between them. A vertical level keeps the atoms of its first charge, and has no attraction between electron and hole. Each method's edges are its own highest filled and lowest empty levels of the same cell with nothing added. They can be tail states, and they and the film's own traps can lie on the miscoordinated atoms that a fast quench leaves. U is the level at which a charge gains an electron less that at which it loses one. A carrier counts as spread if under about half of it lies in a sphere of 15 atoms' volume. So small a cell can't hold a shallow, hydrogen-like state. A state with no unpaired electron is spin-restricted. Each method has its own state of each charge, which is the lowest that it found, except that one with a spread carrier has to be 0.7 eV lower to count. Charges that weren't tried can be lower, as the film itself can trap further carriers. A bond is any contact within 0.45 Å of the covalent radii's sum that no third atom bridges at over 80°. An atom's spin or share is that in its Voronoi cell.", "charges_tried": ["0", "−1", "−2"], "site": "5 of 6", "the_host_cells_atoms_by_number_of_bonds_in_r2scan": {"N": {"2": 1, "3": 41, "4": 2}, "O": {"2": 22}, "Si": {"4": 43, "5": 1}}, "structure_before_relaxing_made_from_the_r2scan_host": {"lattice_angstrom": [[11.337, 0.254, -0.166], [0.25, 10.984, -0.148], [-0.163, -0.148, 10.613]], "positions_angstrom": {"N1": [8.77, 9.13, 2.86], "N2": [8.17, 6.69, 4.06], "N3": [2.21, 6.44, 2.21], "N4": [10.74, 3.15, 1.56], "N5": [10.92, 9.67, 0.27], "N6": [0.51, 2.91, 10.1], "N7": [9.17, 7.46, 9.51], "N8": [11.46, 5.09, 3.51], "N9": [9.17, 4.62, 10.14], "N10": [5.64, 9.97, 2.73], "N11": [2.77, 4.83, 10.33], "N12": [8.68, 7.69, 6.68], "N13": [3.48, 1.18, 2.65], "N14": [6.34, 8.63, 5.38], "N15": [10.79, 10.63, 2.88], "N16": [7.32, 0.22, 6.13], "N17": [9.13, 4.55, 5.44], "N18": [8.39, 0.29, 0.86], "N19": [7.36, 4.24, 8.06], "N20": [2.13, 9.41, 2.17], "N21": [6.39, 2.25, 1.66], "N22": [6.63, 4.73, 0.22], "N23": [3.69, 10.61, 0.24], "N24": [2.83, 3.4, 8.26], "N25": [6.66, 5.74, 5.85], "N26": [4.66, 9.15, 8.93], "N27": [-0.02, 8.02, 7.86], "N28": [7.24, 9.33, 8.19], "N29": [7.6, 2.59, 5.81], "N30": [10.2, 1.32, 5.37], "N31": [10.31, 1.21, 9.96], "N32": [4.44, 4.2, 2.03], "N33": [9.78, 2.94, 7.61], "N34": [3.45, 2.3, 0.21], "N35": [5.73, 0.41, 10.11], "N36": [-0.3, 5.66, 1.09], "N37": [4.19, 8.08, 0.94], "N38": [4.15, 10.43, 4.59], "N39": [1.0, 0.55, 1.45], "N40": [5.65, 1.64, 4.31], "N41": [7.08, 4.03, 3.27], "N42": [8.21, 1.09, 3.54], "N43": [3.41, 0.74, 8.56], "N44": [2.04, 3.66, 2.07], "O45": [8.64, 6.83, 1.38], "O46": [0.62, 1.98, 3.82], "O47": [2.84, 9.79, 6.75], "O48": [6.75, 6.8, 8.35], "O49": [4.02, 7.91, 3.65], "O50": [6.67, 9.06, 0.22], "O51": [5.06, 2.29, 6.97], "O52": [0.52, 1.46, 7.72], "O53": [2.27, 8.54, 9.3], "O54": [2.73, 1.44, 6.12], "O55": [5.36, 10.58, 6.89], "O56": [0.43, 7.13, 10.02], "O57": [11.25, 7.84, 2.88], "O58": [0.29, 3.57, 5.98], "O59": [11.05, 6.5, 5.73], "O60": [10.46, 8.98, 5.14], "O61": [1.41, 10.69, 4.75], "O62": [4.72, 5.31, 7.98], "O63": [9.66, 9.9, 8.8], "O64": [2.25, 6.2, 8.05], "O65": [7.69, 2.3, 9.94], "O66": [6.42, 7.59, 2.35], "Si67": [3.5, 2.73, 1.89], "Si68": [10.39, 7.86, 6.36], "Si69": [8.01, 7.57, 2.63], "Si70": [0.58, 3.35, 2.93], "Si71": [7.11, 1.43, 0.35], "Si72": [10.76, 5.04, 5.11], "Si73": [2.3, 3.22, 9.9], "Si74": [8.93, 10.81, 2.35], "Si75": [6.29, 5.47, 7.53], "Si76": [9.74, 10.73, 10.17], "Si77": [7.59, 3.95, 9.79], "Si78": [2.58, -0.01, 1.77], "Si79": [4.69, 0.44, 3.59], "Si80": [3.08, 7.94, 2.29], "Si81": [6.16, 4.05, 1.64], "Si82": [10.33, 8.99, 3.55], "Si83": [6.17, 1.63, 5.98], "Si84": [8.44, 3.68, 6.85], "Si85": [0.15, 1.75, 0.7], "Si86": [1.32, 7.36, 8.69], "Si87": [10.75, 4.36, 0.34], "Si88": [8.49, 1.17, 5.27], "Si89": [0.49, 6.15, 2.53], "Si90": [9.52, 6.41, 0.11], "Si91": [6.78, 9.85, 6.6], "Si92": [10.94, 2.48, 6.42], "Si93": [6.19, 9.74, 9.46], "Si94": [2.82, 10.85, 5.51], "Si95": [10.83, 2.22, 8.73], "Si96": [7.42, 7.27, 5.51], "Si97": [6.92, 2.29, 3.3], "Si98": [4.01, 0.77, 10.15], "Si99": [7.69, 5.04, 4.53], "Si100": [-0.05, 0.58, 4.32], "Si101": [3.54, 8.89, 10.19], "Si102": [3.5, 2.04, 7.45], "Si103": [8.02, 7.8, 8.29], "Si104": [5.09, 9.05, 4.19], "Si105": [0.59, 9.96, 1.65], "Si106": [10.56, 8.5, 9.36], "Si107": [3.0, 5.06, 1.48], "Si108": [4.04, 10.19, 7.76], "Si109": [3.27, 5.05, 8.63], "Si110": [5.71, 8.76, 1.49]}}, "gap_in_hse06_ev": 4.71, "gap_in_r2scan_ev": 3.81, "levels": [{"charges": "0/−1", "above_valence_edge_in_hse06_ev": 4.03, "below_conduction_edge_in_hse06_ev": 0.68, "above_valence_edge_in_r2scan_ev": 3.36}, {"charges": "−1/−2", "above_valence_edge_in_hse06_ev": 3.09, "below_conduction_edge_in_hse06_ev": 1.62, "above_valence_edge_in_r2scan_ev": 2.55}, {"charges": "0/−2", "above_valence_edge_in_hse06_ev": 3.56, "below_conduction_edge_in_hse06_ev": 1.15, "above_valence_edge_in_r2scan_ev": 2.95}], "vertical_levels": [{"from_charge": "−1", "to_charge": "0", "above_valence_edge_in_hse06_ev": 1.8, "below_conduction_edge_in_hse06_ev": 2.91}, {"from_charge": "−1", "to_charge": "−2", "above_valence_edge_in_hse06_ev": 5.19, "below_conduction_edge_in_hse06_ev": -0.48, "notes_on_hse06": ["Here it lies within the conduction band."]}, {"from_charge": "−2", "to_charge": "−1", "above_valence_edge_in_hse06_ev": 1.57, "below_conduction_edge_in_hse06_ev": 3.14}], "u_by_charge_in_hse06_ev": {"−1": -0.94}, "states_in_hse06": [{"charge": "0", "unpaired_electrons": 0, "lowest_of_the_charges_tried_at_fermi_levels": "below 3.56 eV", "unpaired_electrons_tried_in_either_method": [0], "starts": {"HSE06": 1, "r²SCAN": 2}, "largest_force_ev_per_angstrom": 0.039}, {"charge": "−1", "unpaired_electrons": 1, "carriers": "bound", "correction_included_in_hse06_ev": 0.27, "atoms_with_most_spin": [{"atom": "Si85", "spin": 0.5, "bonds": "N at 1.68, N at 1.73, N at 1.74 Å"}, {"atom": "N6", "spin": 0.16, "bonds": "Si at 1.76, Si at 1.78, Si at 1.81 Å"}], "other_minima": [{"uncorrected_energy_over_this_in_hse06_ev": 0.43, "unpaired_electrons": 1}, {"uncorrected_energy_over_this_in_hse06_ev": 0.53, "unpaired_electrons": 1}, {"uncorrected_energy_over_this_in_hse06_ev": 0.66, "unpaired_electrons": 1}], "unpaired_electrons_tried_in_either_method": [1], "starts": {"HSE06": 6, "r²SCAN": 14}, "largest_force_ev_per_angstrom": 0.041, "relaxed_positions_of_atoms_that_moved_over_0.15_angstrom": {"N4": [10.88, 3.16, 1.42], "N6": [0.41, 3.31, 9.79], "N31": [10.48, 1.25, 9.94], "N39": [0.95, 0.47, 1.66], "Si85": [0.43, 1.73, 0.66]}}, {"charge": "−2", "unpaired_electrons": 0, "carriers": "bound", "lowest_of_the_charges_tried_at_fermi_levels": "above 3.56 eV", "correction_included_in_hse06_ev": 1.11, "shortest_new_or_shortened_unbridged_contacts_between_the_films_cations": ["Si73–Si85 at 2.41 Å"], "trapped_pairs": [{"what": "a pair of electrons", "mainly_on": [{"atom": "N6", "share": 0.25, "bonds": "Si at 1.71, Si at 1.71, Si at 1.97 Å"}, {"atom": "Si85", "share": 0.21, "bonds": "N at 1.70, N at 1.75, N at 1.77, Si at 2.41 Å"}, {"atom": "N34", "share": 0.14, "bonds": "Si at 1.66, Si at 1.70, Si at 1.88 Å"}, {"atom": "Si73", "share": 0.13, "bonds": "N at 1.83, N at 1.84, N at 1.88, N at 1.97, Si at 2.41 Å"}]}], "unpaired_electrons_tried_in_either_method": [0], "starts": {"HSE06": 1, "r²SCAN": 21}, "largest_force_ev_per_angstrom": 0.023, "relaxed_positions_of_atoms_that_moved_over_0.15_angstrom": {"N4": [10.99, 3.22, 1.28], "N6": [0.26, 3.59, 9.56], "N9": [9.06, 4.73, 10.16], "N18": [8.52, 0.38, 0.82], "N31": [10.57, 1.32, 9.88], "N33": [9.67, 2.89, 7.51], "N34": [3.73, 2.37, 0.24], "N44": [2.15, 3.62, 2.17], "O46": [0.49, 2.02, 3.75], "Si73": [2.1, 3.05, 10.01], "Si76": [9.93, 10.91, 10.12], "Si85": [0.63, 1.83, 0.51], "Si87": [10.79, 4.46, 0.11], "Si95": [10.84, 2.49, 8.68], "Si109": [3.22, 4.94, 8.75]}}]}